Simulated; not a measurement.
{"series": "Core levels after adsorption of NH3 on hydroxylated SiO₂", "what_changes": "its form and face", "about": "These values are gathered from the members' own records, and the series may have further members that aren't given here. A pair of members is compared in the methods that have both. The methods disagree on it if two put it in opposite orders, each by more than any stated margin, and it's otherwise too close to tell if one is within that margin. Signs are counted likewise. A percentage is null where the mean size is within the margin. Agreement between methods doesn't show that they're right.", "quantities": [{"quantity": "N 1s binding energy from the clean face's vacuum level, in eV", "methods_and_checks": ["Plane-wave PAW DFT in VASP 6.6.1, as the difference of total energies with and without a core hole, corrected on a surface for the hole's periodic images. Each functional takes the same structure, which r²SCAN+rVV10 in our DFT code relaxed, mostly from a learned potential's proposal. Each element's binding energies are tied to one measured line, so the functionals' agreement on their size shows little, and it's their changes between members that test them. The runs have a frozen core, and on our test molecules r²SCAN's 2p shifts of Al, Si, P and S were on average 6 to 7% larger than all-electron PySCF's, by up to 0.6 eV, and some metals' were off by as large a share or more. A small shift whose initial- and final-state parts nearly cancel can be off by a larger one. A member with unlike atoms of an element gives the sort that its note names. Unless the quantity names an element, that atom can be of another element from one member to the next, as the one that binds comes first. Outside metals each face has its own zero, its vacuum level, so a change of binding energy between faces includes that of their potentials, and spectra wouldn't show it as it stands. Members can differ in their site and coverage, and their own records have the known errors."], "members": [{"member": "α-cristobalite SiO₂(101) with 4.9 single silanols per nm²", "note": "1s of N in NH3 (which has no bond to the surface), bonded to 3 H; its sort is unchecked against measurements", "r²SCAN": 405.84, "HSE06": 405.85, "PBEsol": 405.8}, {"member": "amorphous SiO₂ with 4.1 OH per nm²", "note": "1s of N in NH3 (which has no bond to the surface), bonded to 3 H; its sort is unchecked against measurements", "r²SCAN": 405.66, "HSE06": 405.67, "PBEsol": 405.59}], "agreement": {"margin": 0.1, "all methods": {"on_each_member's_sign": {"agree": 2, "disagree": 0}, "on_each_pair's_order": {"agree": 1, "disagree": 0}}, "HSE06 against r²SCAN": {"on_each_member's_sign": {"agree": 2, "disagree": 0}, "on_each_pair's_order": {"agree": 1, "disagree": 0}, "mean_difference": 0.01, "mean_absolute_difference_as_percent_of_the_mean_size": 0.0, "mean_absolute_difference_in_changes_between_members_as_percent_of_their_mean_size": 0.0}, "PBEsol against r²SCAN": {"on_each_member's_sign": {"agree": 2, "disagree": 0}, "on_each_pair's_order": {"agree": 1, "disagree": 0}, "mean_difference": -0.055, "mean_absolute_difference_as_percent_of_the_mean_size": 0.0, "mean_absolute_difference_in_changes_between_members_as_percent_of_their_mean_size": 16.7}}}, {"quantity": "shift from free NH3's N bonded to 3 H, in eV", "methods_and_checks": ["Plane-wave PAW DFT in VASP 6.6.1, as the difference of total energies with and without a core hole, corrected on a surface for the hole's periodic images. Each functional takes the same structure, which r²SCAN+rVV10 in our DFT code relaxed, mostly from a learned potential's proposal. Each element's binding energies are tied to one measured line, so the functionals' agreement on their size shows little, and it's their changes between members that test them. The runs have a frozen core, and on our test molecules r²SCAN's 2p shifts of Al, Si, P and S were on average 6 to 7% larger than all-electron PySCF's, by up to 0.6 eV, and some metals' were off by as large a share or more. A small shift whose initial- and final-state parts nearly cancel can be off by a larger one. A member with unlike atoms of an element gives the sort that its note names. Unless the quantity names an element, that atom can be of another element from one member to the next, as the one that binds comes first. Outside metals each face has its own zero, its vacuum level, so a change of binding energy between faces includes that of their potentials, and spectra wouldn't show it as it stands. Members can differ in their site and coverage, and their own records have the known errors."], "members": [{"member": "α-cristobalite SiO₂(101) with 4.9 single silanols per nm²", "note": "1s of N in NH3 (which has no bond to the surface), bonded to 3 H; counted from free NH3's N bonded to 3 H; its sort is unchecked against measurements", "r²SCAN": 0.32, "HSE06": 0.33, "PBEsol": 0.28}, {"member": "amorphous SiO₂ with 4.1 OH per nm²", "note": "1s of N in NH3 (which has no bond to the surface), bonded to 3 H; counted from free NH3's N bonded to 3 H; its sort is unchecked against measurements", "r²SCAN": 0.14, "HSE06": 0.15, "PBEsol": 0.07}], "agreement": {"margin": 0.1, "all methods": {"on_each_member's_sign": {"agree": 1, "disagree": 0, "too_close_to_tell": 1}, "on_each_pair's_order": {"agree": 1, "disagree": 0}}, "HSE06 against r²SCAN": {"on_each_member's_sign": {"agree": 2, "disagree": 0}, "on_each_pair's_order": {"agree": 1, "disagree": 0}, "mean_difference": 0.01, "mean_absolute_difference_as_percent_of_the_mean_size": 4.3, "mean_absolute_difference_in_changes_between_members_as_percent_of_their_mean_size": 0.0}, "PBEsol against r²SCAN": {"on_each_member's_sign": {"agree": 1, "disagree": 0, "too_close_to_tell": 1}, "on_each_pair's_order": {"agree": 1, "disagree": 0}, "mean_difference": -0.055, "mean_absolute_difference_as_percent_of_the_mean_size": 23.9, "mean_absolute_difference_in_changes_between_members_as_percent_of_their_mean_size": 16.7}}}]}